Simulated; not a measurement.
{"formula": "ZnIn2Se4", "space_group": "I-42m", "property": "effective masses", "method": {"name": "r²SCAN+rVV10 without spin–orbit coupling or phonons, as the bare bands' conductivity masses, averaged over each edge's carriers at 300 K", "program": "The DFT code and BoltzTraP2 26.3.1", "known_error": "In our tests against HSE06 with spin–orbit coupling, r²SCAN's mean masses were 8% off for the electrons of 12 semiconductors and 13% off for the holes of nine, which were mostly too light."}, "notes": ["A carrier's mass is the harmonic mean over directions.", "The distance to the next band is the least at one k-point, among the states within 0.1 eV of the edge.", "Spin–orbit coupling on its heavy atoms can change the masses markedly.", "Spin–orbit coupling splits a degenerate valence top, and can make the holes' density-of-states mass lighter.", "The remaining notes are on the crystal's structure and ground state.", "The gap in r²SCAN+rVV10 is typically 20 to 30% too narrow, by our tests."], "values": {"electron_mass_mₑ": 0.15, "electron_masses_by_direction_mₑ": {"in the ab plane": 0.14, "along c": 0.19}, "electron_density_of_states_mass_mₑ": 0.15, "effective_density_of_conduction_states_at_300_K_per_cm3": 1.4e+18, "conduction_bottom_at": "Γ", "distance_to_the_next_conduction_band_eV": 1.78, "hole_mass_mₑ": 0.67, "hole_masses_by_direction_mₑ": {"in the ab plane": 0.64, "along c": 0.75}, "hole_density_of_states_mass_mₑ": 1.4, "effective_density_of_valence_states_at_300_K_per_cm3": 4.3e+19, "valence_top_at": "Γ", "distance_to_the_next_valence_band_eV": 0.0}, "structure": {"cell": {"a": 5.763, "c": 11.343}, "sites": [["Zn", "2a", 0, 0, 0], ["In", "4d", 0, 0.5, 0.25], ["Se", "8i", 0.238, 0.238, 0.3918]], "relaxed_in": "r²SCAN+rVV10", "starting_structure": "a calculated one from the Alexandria database"}, "ground_state": {"method": "r²SCAN+rVV10", "program": "dft", "energy_above_hull_meV_per_atom": 0, "magnetic_order": "none"}, "notes_on_the_results": {"notes": ["Two bands meet at the valence top, to within 5 meV."]}, "run_times": {"this_property": ["r²SCAN+rVV10 single point with band energies (7 atoms, 75 k-points, bands at 30 k-points): 10 s on 4 vCPUs (AMD EPYC).", "r²SCAN+rVV10 single point with band energies, 5 runs (7 atoms, 75 k-points): from 9 s (bands at 124 k-points) to 18 s (bands at 320 k-points) on 16 vCPUs (AMD EPYC), summing to 69 s.", "BoltzTraP2, band interpolation and Boltzmann transport (7 atoms, 4 bands, 622 irreducible k-points): 20 s on 4 vCPUs (AMD EPYC).", "Together these used 20 vCPU-minutes."]}}